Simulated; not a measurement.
{"formula": "Bi2CdO6", "space_group": "P321", "property": "band gap under pressure", "method": {"name": "r²SCAN, from cells of slightly less and more volume with the shape and atoms relaxed, at 0 K", "program": "dft", "known_error": "In our tests of r²SCAN on nine mostly stiff crystals without moments, the gap's dE/d ln V was on average 1.0 eV from the measured one and its dE/dP 7 meV per GPa, though a soft crystal's error per GPa can be many times that."}, "notes": ["The slopes leave out spin–orbit coupling, which can change them.", "The remaining notes are on the crystal's structure and ground state.", "The gap of an oxide of Zn, Cd, In or tetravalent Sn in r²SCAN is often half the real one."], "values": {"gap_slope_with_pressure_meV_per_GPa": 23.6, "gap_slope_with_log_volume_eV": -2.82, "least_direct_gap_slope_with_log_volume_eV": -3.24, "hydrostatic_bulk_modulus_GPa": 120}, "structure": {"cell": {"a": 9.336, "c": 4.971}, "sites": [["Bi", "1a", 0, 0, 0], ["Bi", "2d", "1/3", "2/3", 0.4946], ["Bi", "3f", 0.3017, 0, 0.5], ["Cd", "3e", 0.6307, 0, 0], ["O", "6g", 0.0978, 0.8841, 0.2384], ["O", "6g", 0.1177, 0.5258, 0.2689], ["O", "6g", 0.2196, 0.4451, 0.7244]], "relaxed_in": "r²SCAN", "starting_structure": "a calculated one from the Materials Cloud three-dimensional crystals database, as copied in the data set Massive Atomic Diversity"}, "ground_state": {"method": "r²SCAN", "program": "dft", "energy_above_hull_meV_per_atom": 37, "band_gap_eV": 0.17, "band_gap_with_spin_orbit_eV": 0.19, "magnetic_order": "none"}, "notes_on_the_results": {"notes": ["With 1% less and more volume (steps of 0.01 in ln V), and the shape and atoms relaxed, the pressure changes by +1.22 and −1.17 GPa, which is a bulk modulus of 120 GPa. Each 1% of volume changes a by 0.25% and c by 0.50%.", "The r²SCAN gap changes by +27 meV when squeezed and by −29 meV when stretched, so dE/d ln V is −2.82 eV and dE/dP is 23.6 meV per GPa.", "The least direct gap changes by +32 meV when squeezed and by −33 meV when stretched, so its dE/d ln V is −3.24 eV and its dE/dP is 27.1 meV per GPa."]}, "run_times": {"this_property": ["r²SCAN relaxation in a fixed cell, 5 runs (27 atoms, 128 k-points): from 24 s (1 step) to 51 s (3 steps) on 16 vCPUs, summing to 3.1 min.", "r²SCAN single point with band energies, 3 runs (27 atoms, 84 k-points, bands at 55 k-points): 25 to 26 s each on 16 vCPUs, summing to 76 s.", "Together these used 70 vCPU-minutes."]}}